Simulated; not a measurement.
{"formula": "Th2S3", "space_group": "Pnma", "property": "relaxed structure and ground state", "method": {"name": "PBE", "program": "VASP 6.6.1", "in_general": "The crystal is relaxed with density functional theory in VASP, a plane-wave PAW code, using PBE, a GGA functional, with spin. DFT starts from a learned potential's guess (PET-MAD or PET-OMat) where that lies near the starting structure, and from the starting structure too where the guess goes far. A few collinear magnetic orders are tried wherever a moment survives, and the relaxation keeps the starting symmetry unless such an order lowers it. All this is at 0 K, for perfectly ordered crystals, without zero-point energy, spin–orbit coupling, a Hubbard U or long-range dispersion forces. VASP gives the energies, forces and stresses, and our own optimiser moves the atoms and the cell, with the stress corrected for the finite cutoff."}, "notes": ["Thorium has no stable isotope, so this crystal is radioactive."], "values": {"volume_Å3_per_atom": 23.38, "density_g_per_cm3": 7.96, "formation_energy_eV_per_atom": -1.964, "band_gap_eV": 0.0, "magnetic_order": "none"}, "structure": {"cell": {"a": 10.876, "b": 3.932, "c": 10.933}, "sites": [["Th", "4c", 0.0158, 0.25, 0.1837], ["Th", "4c", 0.1953, 0.25, 0.5136], ["S", "4c", 0.1251, 0.25, 0.9444], ["S", "4c", 0.2787, 0.25, 0.2027], ["S", "4c", 0.4475, 0.25, 0.8759]], "relaxed_in": "PBE", "starting_structure": "a calculated one from the Materials Project", "before_relaxation": {"space_group": "Pnma", "cell": {"a": 10.877, "b": 3.933, "c": 10.972}, "sites": [["Th", "4c", 0.0184, 0.25, 0.1841], ["Th", "4c", 0.1953, 0.25, 0.5145], ["S", "4c", 0.1241, 0.25, 0.9446], ["S", "4c", 0.2811, 0.25, 0.2023], ["S", "4c", 0.4469, 0.25, 0.8764]]}}, "notes_on_the_results": {"notes": ["Relaxed Th₂S₃: space group Pnma, 20 atoms in the primitive cell, 23.38 Å³ per atom, 7.96 g/cm³", "Neighbours: Th1 has 7 S (3 at 2.86, 2 at 2.87 and 2 at 2.91 Å) and 2 Th at 3.93 Å. Th2 has 8 S (7 at 2.87 to 2.95 and 1 at 3.52 Å). S1 has 5 Th (2 at 2.86 and 3 at 2.87 Å). S2 has 5 Th (1 at 2.86, 3 at 2.87 and 1 at 3.52 Å). S3 has 5 Th (2 at 2.91, 2 at 2.92 and 1 at 2.95 Å).", "Formation energy: −1.964 eV per atom, from fcc Th (space group Fm-3m) and orthorhombic S₈ (space group Fddd).", "Magnetism: no moments. No lower state came from starting with parallel spins.", "Band gap (PBE): none, so it is a metal. The density of states at the Fermi level, averaged over about 0.1 eV, is 0.64 per eV per atom."]}, "run_times": {"this_calculation": ["VASP, PBE single point, 4 runs (20 atoms): from 2.2 min (12 k-points, spin-polarised, light settings) to 3.7 min (108 k-points) on 32 vCPUs, summing to 11 min.", "The learned potential PET-OMat, finite-difference Hessian to precondition DFT's relaxation (20 atoms): 9 s on 4 vCPUs (Intel Xeon).", "VASP, PBE relaxation (20 atoms, 40 k-points, 4 steps): 5.5 min on 32 vCPUs (AMD EPYC).", "VASP, PBE single point with band energies (20 atoms, 90 k-points, bands at 65 k-points): 3.8 min on 32 vCPUs (Intel Xeon).", "Together these used 11 vCPU-hours."]}}